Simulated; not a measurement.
{"formula": "BaPt2Ga2", "space_group": "P2_1/c", "property": "surface energy and work function", "of": {"face": "(1 0 0)", "termination": "Ga, with Pt at 0.60 Å and Ba at 1.34 Å beneath it as cut"}, "method": {"name": "r²SCAN on a slab", "program": "dft", "known_error": "In our r²SCAN tests, work functions were 0.2 eV too low on average and up to 0.7 (37 faces of 16 crystals), and five elements' mean surface energies within 21% of measurement; compounds' are untested."}, "notes": ["The surface stress is rough: in our test on one face of a metal, it went from 0.8 to 1.9 N/m with the mesh and the thickness.", "The slab is bare and stoichiometric. A learned potential (PET-OMat) chose its cut and starting positions, from which r²SCAN relaxed it. A reconstruction may have been missed, and no other thickness was tried.", "The values leave out spin–orbit coupling."], "caution": "The crystal's structure or ground state is in some doubt; see the notes after the results.", "structure": {"cell": {"a": 8.483, "b": 6.612, "c": 8.208, "beta": 95.76}, "sites": [["Ba", "4e", 0.2333, 0.1097, 0.0007], ["Pt", "4e", 0.145, 0.6711, 0.1747], ["Pt", "4e", 0.3727, 0.5981, 0.8936], ["Ga", "4e", 0.074, 0.5755, 0.8741], ["Ga", "4e", 0.4414, 0.6536, 0.1914]], "relaxed_in": "r²SCAN", "starting_structure": "a calculated one from the Materials Project", "slab": {"atoms": 40, "thickness_A": 16.9, "surface_cell": {"a": 6.61, "b": 8.21, "gamma": 90.0}}}, "values": {"surface_energy_J_per_m2": 1.02, "work_function_eV": 4.04, "tensile_surface_stress_averaged_over_directions_N_per_m": 0.7, "outer_atoms_move_out_from_slab_middle_A": {"Ga": 0.11}}, "ground_state": {"method": "r²SCAN", "program": "dft", "energy_above_hull_meV_per_atom": 0, "magnetic_order": "none"}, "notes_on_the_results": {"notes": ["The cut breaks 14.7 Ba–Ga (3.57 to 3.83 Å), 7.4 Ba–Pt (3.68 Å), 7.4 Pt–Ga (2.47 Å), 3.7 Ba–Ba (4.22 Å) and 3.7 Ga–Ga (2.71 Å) bonds per nm², for the two new faces together.", "Another cut of this face gives 1.02 J/m².", "The remaining notes are on the crystal's structure and ground state.", "Learned potentials relaxed some other structures of this formula and put them higher, and DFT didn't calculate them, so one may still be lower."]}, "run_times": {"this_property": ["The learned potential PET-OMat, first guess at the structure, which DFT may not use (20 atoms): 12 s on 4 vCPUs (AMD EPYC).", "The learned potential PET-OMat, screening and relaxations of candidate slabs, 3 runs (at most 112 atoms): from 69 s (1 face) to 4.9 min (15 faces) on 16 vCPUs, summing to 7.2 min.", "r²SCAN relaxation in a fixed cell (40 atoms, 20 k-points, cell with vacuum, 6 steps): 84 s on 16 vCPUs (AMD EPYC).", "r²SCAN single point, 7 runs: from 62 s to 2.6 min (both of those: 40 atoms, 63 k-points, cell with vacuum) on 16 vCPUs (Intel Xeon), summing to 12 min.", "r²SCAN relaxation in a fixed cell, 3 runs (40 atoms, 30 k-points, cell with vacuum, 5 steps): 1.7 to 2.0 min each on 16 vCPUs (Intel Xeon), summing to 5.5 min.", "Together these used 7.0 vCPU-hours.", "These runs were for 4 cuts of its faces together."]}}